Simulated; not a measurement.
{"formula": "Ba6SnNb4O18", "space_group": "R-3m", "property": "point defect", "of": {"defect": "K on Ba's site", "site": ["Ba", "6c", 0, 0, 0.3614]}, "method": {"name": "HSE06 supercell at one k-point, with the atoms held where r²SCAN left them after a search in PBEsol, and corrected for its size", "program": "VASP 6.6.1, with our DFT code for the band gap and the permittivities, and pydefect 0.10.1 for the correction"}, "notes": ["This K has no valence electron left to give once the defect's charge is −1, so at +1 the further holes are on the host's atoms. Only the nearest neighbours are listed, so longer bonds may be left out.", "In such a compound of Nb, HSE06's gap may be too wide as well as too narrow, and the levels' depths err with it.", "The remaining notes are on the crystal's structure and ground state.", "In a wide-gap oxide of Ti, V, Nb, Ta, Mo or W, the gap in r²SCAN is typically 0 to 15% below the measured edge of absorption, by our tests."], "caution": "Some of these results are doubtful; see the notes after them.", "values": {"host_band_gap_eV": 4.76, "stable_charges": null, "transition_levels": [{"charges": "+1/0", "above_valence_band_eV": null, "below_conduction_band_eV": null}, {"charges": "0/-1", "above_valence_band_eV": null, "below_conduction_band_eV": null}]}, "structure": {"cell": {"a": 5.816, "c": 42.607}, "sites": [["Ba", "6c", 0, 0, 0.086], ["Ba", "6c", 0, 0, 0.1864], ["Ba", "6c", 0, 0, 0.3614], ["Sn", "3a", 0, 0, 0], ["Nb", "6c", 0, 0, 0.2762], ["Nb", "6c", 0, 0, 0.4492], ["O", "18h", 0.1635, 0.8365, 0.6944], ["O", "18h", 0.1636, 0.8364, 0.2521], ["O", "18h", 0.1634, 0.8366, 0.5313]], "relaxed_in": "r²SCAN", "starting_structure": "a calculated one from the Materials Cloud three-dimensional crystals database, as copied in the data set Massive Atomic Diversity"}, "ground_state": {"method": "r²SCAN", "program": "our DFT code", "energy_above_hull_meV_per_atom": 0, "magnetic_order": "none"}, "notes_on_the_results": {"notes": ["Charges from +1 to −1 were calculated, in a supercell of 87 atoms whose images lie 10.1 Å apart. There, at one mean-value k-point, away from Γ, VASP relaxed eleven defect structures with PBEsol, and then, with r²SCAN, the best at each charge that the defect held. A relaxation stops, often at its first step in the second functional, once it is predicted to gain under 4 meV more in the first or 8 meV in the second, and that gain is counted. One that runs out of steps may have up to 50 meV left. The size correction (after Kumagai and Oba) uses a static permittivity of 20 to 37 by axis. Of three sites it is on the one that is lowest at a charge of −1, by 0.13 and 0.16 eV in PBEsol. Its other charges were started only there, and on another site its levels may differ.", "VASP then ran HSE06 on three of the defect's structures and on the perfect cell, with the atoms held. Those are the states that were stable in r²SCAN or might become so, and the hybrid hasn't tested any other charge. The valence-band top is the perfect cell's highest level, moved by r²SCAN's step from its k-point to the true top, and the gap of 4.8 eV is HSE06's by our DFT code. These values leave out spin–orbit coupling, which narrows the ground state's gap by 0.02 eV.", "The study in r²SCAN has these doubts. A hole traps itself beside it by 0.58 eV, and in the perfect crystal by 0.61 eV, so the defect hardly binds it, and the energy and levels at a charge of 0 aren't counted. The hybrid ran only on its structures, so a level beside a charge of 0 isn't settled here either.", "As the Fermi level rises through the gap, the defect's charge seems to go from +1 to 0, then −1. (+1/0) isn't settled, and came out 0.29 eV above the valence-band top and 4.48 eV below the conduction-band bottom. (0/−1) isn't settled, and came out 0.42 eV above the valence-band top and 4.34 eV below the conduction-band bottom.", "Counting from the valence-band top, the study from r²SCAN's energies, in the same gap, has (0/−1) at 0.58 eV. That study's energy at a charge of 0 isn't plain r²SCAN's, whose self-interaction tends to spread a carrier. The trapped hole's energy is taken from its orbital, as calculated in the same structure without that carrier. Not all of that study's levels are settled.", "At a charge of −1, it has 12 O at 2.87 to 2.95 Å, where Ba had 12 O at 2.84 to 2.91 Å. At a charge of 0, with one unpaired electron and 76% of the atoms' spin on two O, it has 12 O at 2.86 to 2.96 Å, where Ba had 12 O at 2.84 to 2.91 Å. At a charge of +1, it has 11 O at 2.58 to 2.99 Å, where Ba had 12 O at 2.84 to 2.91 Å (of which 1 O is now 3.24 Å away), and 2 O atoms have moved 0.6 to 0.8 Å off their sites, and two O have formed a bond of 1.54 Å.", "At a charge of +1, HSE06 leaves a force of 1.2 eV/Å, net of any in the perfect cell, on an atom, so that state might gain up to some tenths of an eV by relaxing. With self-interaction taken out, the study in r²SCAN traps a hole 0.58 eV from the valence-band top, at a charge of 0. Methods can differ by half an eV or more on such a carrier, even on one structure.", "No starting structure put a second hole into the first one's distortion, so a state with two may lie lower than any here, which would deepen its level or add one."], "on_the_method": {"known_error": "Only two deep acceptors' levels were checked, which were 0.06 and 0.13 eV deeper than measured."}}, "run_times": {"this_property": ["Our DFT code, r²SCAN single point (29 atoms, 32 k-points): 14 s on 4 vCPUs (AMD EPYC).", "Our DFT code, HSE06 single point with band energies (29 atoms, 16 k-points, bands at 5 k-points): 3.0 min on 16 vCPUs (AMD EPYC).", "Our DFT code, r²SCAN single point with band energies (29 atoms, 50 k-points, bands at 4 k-points): 18 s on 4 vCPUs (AMD EPYC).", "Our DFT code, r²SCAN DFPT Γ-point phonons, permittivity and Born charges with their ground state (29 atoms, 32 k-points, further k-points of its own for the field's response): 1.8 min on 16 vCPUs (AMD EPYC).", "pydefect, finite-size charge corrections, 19 runs: 2 to 4 s each on 4 vCPUs (AMD EPYC), summing to 53 s.", "Its runs, timed or not, include those on the perfect crystal, and the semilocal search for the defect's structures."]}}